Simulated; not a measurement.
{"formula": "ZrNi5", "space_group": "F-43m", "property": "relaxed structure and ground state", "method": {"name": "r²SCAN+rVV10", "program": "dft", "in_general": "The crystal is relaxed with density functional theory in a plane-wave PAW code, using r²SCAN+rVV10, with spin. That is r²SCAN, a meta-GGA functional, with the nonlocal rVV10 term for dispersion forces. DFT starts from a learned potential's guess (PET-MAD or PET-OMat) where that lies near the starting structure, and from the starting structure too where the guess goes far. A few collinear magnetic orders are tried wherever a moment survives, and the relaxation keeps the starting symmetry unless such an order lowers it. All this is at 0 K, for perfectly ordered crystals, without zero-point energy, spin–orbit coupling or a Hubbard U.", "caveats": ["In our tests, without rVV10, r²SCAN made most magnetic metals' net moments too large, a few by over half. A weak moment can be several times too large, and even a large one may not be real."]}, "notes": ["In our tests, without rVV10, r²SCAN made most magnetic metals' net moments too large, a few by over half. A weak moment can be several times too large, and even a large one may not be real."], "values": {"volume_Å3_per_atom": 12.12, "density_g_per_cm3": 8.79, "formation_energy_eV_per_atom": -0.301, "cohesive_energy_eV_per_atom": 5.39, "band_gap_eV": 0.0, "magnetic_order": "ferromagnetic", "net_spin_moment_μB_per_formula_unit": 1.54, "largest_atomic_spin_moment_μB": 0.69}, "structure": {"cell": {"a": 6.625}, "sites": [["Zr", "4a", 0, 0, 0], ["Ni", "4c", 0.25, 0.25, 0.25], ["Ni", "16e", 0.6235, 0.6235, 0.6235]], "relaxed_in": "r²SCAN+rVV10", "starting_structure": "a calculated one from the Materials Project", "before_relaxation": {"space_group": "F-43m", "cell": {"a": 6.648}, "sites": [["Zr", "4a", 0, 0, 0], ["Ni", "4c", 0.25, 0.25, 0.25], ["Ni", "16e", 0.6235, 0.6235, 0.6235]]}}, "notes_on_the_results": {"notes": ["Relaxed ZrNi₅: space group F-43m, 6 atoms in the primitive cell, 12.12 Å³ per atom, 8.79 g/cm³", "Neighbours: Zr has 16 Ni (12 at 2.75 and 4 at 2.87 Å). Ni1 has 12 Ni at 2.74 Å and 4 Zr at 2.87 Å. Ni2 has 9 Ni (3 at 2.31, 3 at 2.37 and 3 at 2.74 Å) and 3 Zr at 2.75 Å [icosahedron].", "Formation energy: −0.301 eV per atom, from ω-Zr (space group P6/mmm, lower in r²SCAN+rVV10 than its usual form) and ferromagnetic fcc Ni (space group Fm-3m).", "Magnetism: ferromagnetic, with a net moment of 1.54 μB per formula unit (μ₀M = 0.247 T). The moments within atomic spheres, whose radii are about 0.4 of each atom's shortest bond and so grow with it, are Zr −0.11, Ni1 0.69, Ni2 0.31 μB.", "This is the lowest state found from 11 collinear starts. On the structure relaxed from parallel spins, rougher runs with fewer k-points give the states these energies in meV per magnetic atom, by the share of pairs that are opposed: parallel, 0; half of Ni1–Ni1 at 4.68 Å (0.5 μB on only 1/5 of the Ni), +55; 1/3 of Ni1–Ni2 at 2.74 Å and half of Ni1–Ni1 at 4.68 Å (0.2 to 0.5 μB on only 4/5 of the Ni), +55. The list leaves out further states, from +59 up. The atoms that count as magnetic here are 1/5 of the Ni.", "Band gap (r²SCAN+rVV10): none, so it is a metal. The density of states at the Fermi level, averaged over about 0.1 eV, is 0.69 per eV per atom. Its spin polarisation is 60%, in favour of the minority spin."]}, "run_times": {"this_calculation": ["r²SCAN+rVV10 single point, 10 runs: from 6 s (6 atoms, 5×5×5 k-mesh, spin-polarised) to 34 s (12 atoms, 216 k-points, spin-polarised, light settings) on 4 vCPUs (Intel Xeon), summing to 3.0 min.", "r²SCAN+rVV10 single point, 3 runs (12 atoms, spin-polarised): from 15 s (864 k-points) to 30 s (216 k-points, light settings) on 16 vCPUs, summing to 62 s.", "r²SCAN+rVV10 relaxation (6 atoms, 8×8×8 k-mesh, spin-polarised, 5 steps): 17 s on 4 vCPUs (Intel Xeon).", "r²SCAN+rVV10 relaxation (12 atoms, 256 k-points, spin-polarised, 5 steps): 22 s on 16 vCPUs (Intel Xeon).", "r²SCAN+rVV10 single point, 3 runs (6 atoms, 432 k-points, spin-polarised, light settings): 46 to 82 s each on 4 vCPUs (Intel Xeon), summing to 2.9 min.", "r²SCAN+rVV10 single point with band energies (6 atoms, 12×12×12 k-mesh, bands at 108 k-points, spin-polarised): 13 s on 16 vCPUs (Intel Xeon).", "Together these used 51 vCPU-minutes."]}}